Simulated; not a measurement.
{"formula": "Ca4Ni3Zn", "space_group": "Pmm2", "property": "electric field gradients and quadrupole couplings", "method": {"name": "r²SCAN", "program": "our DFT code", "known_error": "In our tests on 74 crystals, 83 quadrupole couplings of various elements lay typically 10% from the measured ones, and within 25% four times in five, though small ones can be far off."}, "notes": ["The gradients are for atoms at rest. Vzz is the tensor's principal value of largest size. A coupling is the size of eQVzz/h, for the isotope's tabulated quadrupole moment Q (Stone, IAEA, INDC(NDS)-0833, 2021). A site's number counts its element's sites in the structure's order."], "caution": "Some of these results are doubtful; see the notes after them.", "values": {"sites": {"Ca1": {"Vzz_1e21_V_per_m2": 1.24, "asymmetry": 0.64, "isotope": "43Ca", "quadrupole_coupling_size_MHz": 1.22, "highest_NQR_line_MHz": 0.251}, "Ca2": {"Vzz_1e21_V_per_m2": -1.85, "asymmetry": 0.61, "isotope": "43Ca", "quadrupole_coupling_size_MHz": 1.82, "highest_NQR_line_MHz": 0.375}, "Ca3": {"Vzz_1e21_V_per_m2": -0.92, "asymmetry": 0.86, "isotope": "43Ca", "quadrupole_coupling_size_MHz": 0.907, "highest_NQR_line_MHz": 0.179}, "Ca4": {"Vzz_1e21_V_per_m2": -2.2, "asymmetry": 0.18, "isotope": "43Ca", "quadrupole_coupling_size_MHz": 2.17, "highest_NQR_line_MHz": 0.463}, "Ni1": {"Vzz_1e21_V_per_m2": 3.13, "asymmetry": 0.44, "isotope": "61Ni", "quadrupole_coupling_size_MHz": 12.3, "highest_NQR_line_MHz": 6.32}, "Ni2": {"Vzz_1e21_V_per_m2": 1.35, "asymmetry": 0.21, "isotope": "61Ni", "quadrupole_coupling_size_MHz": 5.28, "highest_NQR_line_MHz": 2.66}, "Ni3": {"Vzz_1e21_V_per_m2": 2.69, "asymmetry": 0.56, "isotope": "61Ni", "quadrupole_coupling_size_MHz": 10.6, "highest_NQR_line_MHz": 5.54}, "Zn": {"Vzz_1e21_V_per_m2": -4.86, "asymmetry": 0.96, "Vzz_axis": "along a", "isotope": "67Zn", "quadrupole_coupling_size_MHz": 14.3, "highest_NQR_line_MHz": 3.81}}}, "structure": {"cell": {"a": 4.097, "b": 4.262, "c": 10.476}, "sites": [["Ca", "1a", 0, 0, 0], ["Ca", "1b", 0, 0.5, 0.4958], ["Ca", "1c", 0.5, 0, 0.7008], ["Ca", "1d", 0.5, 0.5, 0.223], ["Ni", "1a", 0, 0, 0.3117], ["Ni", "1b", 0, 0.5, 0.799], ["Ni", "1c", 0.5, 0, 0.4024], ["Zn", "1d", 0.5, 0.5, 0.909]], "relaxed_in": "r²SCAN", "starting_structure": "a calculated one from the Alexandria database"}, "ground_state": {"method": "r²SCAN", "program": "our DFT code", "energy_above_hull_meV_per_atom": 41, "magnetic_order": "none"}, "notes_on_the_results": {"notes": ["The gradient at Ni1, Ni2 and Ni3 is less sure than the known error says. In our repeats of gradients over 0.3 × 10²¹ V/m² that passed our other checks, our DFT code's and VASP's sizes differed by over a quarter at 17 of 48 sites of Ni and 12 of 44 of Ir, against 4% of all others.", "At Ca1, Ca2, Ca3, Ca4, Ni1, Ni2 and Ni3, a coarser mesh of k-points may change the gradient by up to a quarter, or by 0.04 × 10²¹ V/m² where it is small.", "Where the asymmetry is near 1, Vzz's sign and axis say little."]}, "run_times": {"this_property": ["Our DFT code, r²SCAN single point with electric field gradients, 2 runs (8 atoms): 31 s (1,040 k-points) and 56 s (2,250 k-points) on 16 vCPUs (AMD EPYC)."]}}